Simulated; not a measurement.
{"formula": "AgScF4", "space_group": "P2_1/c", "property": "electric field gradients and quadrupole couplings", "method": {"name": "r²SCAN", "program": "dft", "known_error": "In our tests on 74 crystals, 83 quadrupole couplings of various elements lay typically 10% from the measured ones, and within 25% four times in five, though small ones can be far off."}, "notes": ["The gradients are for atoms at rest. Vzz is the tensor's principal value of largest size. A coupling is the size of eQVzz/h, for the isotope's tabulated quadrupole moment Q (Stone, IAEA, INDC(NDS)-0833, 2021). A site's number counts its element's sites in the structure's order.", "The remaining notes are on the crystal's structure and ground state.", "r²SCAN puts Cu's and Ag's filled d levels too high, so such a compound's gap is typically 1 to 2 eV too narrow, and can close."], "values": {"sites": {"Ag": {"Vzz_1e21_V_per_m2": 11.9, "asymmetry": 0.51}, "Sc": {"Vzz_1e21_V_per_m2": -3.98, "asymmetry": 0.15, "Vzz_axis": "towards a neighbouring F", "isotope": "45Sc", "quadrupole_coupling_size_MHz": 21.2, "highest_NQR_line_MHz": 4.53}, "F1": {"Vzz_1e21_V_per_m2": -4.21, "asymmetry": 0.64}, "F2": {"Vzz_1e21_V_per_m2": 4.3, "asymmetry": 0.28}}}, "structure": {"cell": {"a": 5.922, "b": 5.215, "c": 5.621, "beta": 99.43}, "sites": [["Ag", "2a", 0, 0, 0], ["Sc", "2d", 0.5, 0, 0.5], ["F", "4e", 0.1905, 0.1427, 0.3977], ["F", "4e", 0.3977, 0.6933, 0.2807]], "relaxed_in": "r²SCAN", "starting_structure": "a calculated one from the Alexandria database"}, "ground_state": {"method": "r²SCAN", "program": "dft", "energy_above_hull_meV_per_atom": 25, "magnetic_order": "none"}, "notes_on_the_results": {"notes": ["Among the atoms of Sc, Vzz lies along 2 different directions."]}, "run_times": {"this_property": ["r²SCAN single point with electric field gradients (12 atoms, 224 k-points): 14 s on 4 vCPUs (AMD EPYC)."]}}